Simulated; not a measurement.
{"formula": "Mg3Ag5Sn", "space_group": "P6_3/mcm", "property": "relaxed structure and formation energy", "method": {"name": "r²SCAN", "program": "dft", "known_error": "On alloys and other crystals with few anions or none in our tests, it missed measured formation enthalpies by 0.05 eV per atom and volumes by 1.5% on average. Its competing phases and elements may have used any of our builds. Put on one zero, their energies agreed within 0.13 meV per atom in nine of ten, but about one magnetic run in fifty ended in another state."}, "notes": ["A learned potential took the relaxation's first steps, and DFT finished it. No distortion of lower symmetry was looked for, except any that an order of spins or orbitals brings, so the crystal may be unstable against one.", "The values with spin–orbit coupling rest on a further run, with no atom moved. All the others leave it out.", "The hull is built from a list of measured and predicted phases of these elements, in the same method. Most of those were relaxed by a learned potential and then loosely by DFT, which in a few left the potential's cell as it was.", "In our tests the cohesive energies of 22 transition metals missed by 0.4 eV per atom on average, and a compound carries its elements' errors in proportion.", "The states at the Fermi level are averaged over about 0.1 eV.", "A label such as Ag1 counts that element's sites, in the structure's order.", "The formation energy is relative to hcp Mg, fcc Ag and grey Sn.", "Our list of phases has no other structure of this formula, so none was compared.", "r²SCAN puts grey tin, the reference for Sn, about 0.1 eV per atom too far below white tin, the metal (against the real difference in Mehl et al., arXiv:2010.07168). So a metal's formation energy can be about 0.1 eV too high for each Sn atom, as our fit to measured intermetallics also finds, with a wide scatter. That changes its energy above the hull only where elemental Sn is a competing phase."], "structure": {"cell": {"a": 8.19, "c": 5.789}, "sites": [["Mg", "6g", 0.3539, 0, 0.25], ["Ag", "4d", "1/3", "2/3", 0], ["Ag", "6g", 0.6754, 0, 0.25], ["Sn", "2b", 0, 0, 0]], "relaxed_in": "r²SCAN", "before_relaxation": {"source": "a calculated one from the Alexandria database", "space_group": "P6_3/mcm", "cell": {"a": 8.269, "c": 5.844}, "sites": [["Mg", "6g", 0.3544, 0, 0.25], ["Ag", "4d", "1/3", "2/3", 0], ["Ag", "6g", 0.6762, 0, 0.25], ["Sn", "2b", 0, 0, 0]]}}, "values": {"formation_energy_eV_per_atom": -0.078, "energy_above_hull_meV_per_atom": 77, "cohesive_energy_eV_per_atom": 2.61, "band_gap_eV": 0.0, "states_at_fermi_level_per_eV_per_atom": 0.24, "unenhanced_sommerfeld_coefficient_mJ_per_K2_per_mol_of_atoms": 0.58, "density_g_per_cm3": 7.22, "volume_Å3_per_atom": 18.68, "magnetic_order": "none", "formation_energy_with_spin_orbit_eV_per_atom": -0.079, "band_gap_with_spin_orbit_eV": 0.0, "states_at_fermi_level_with_spin_orbit_per_eV_per_atom": 0.24, "dimensions_of_bonding": 3, "is_polar": false, "nearest_neighbours_Å": {"Mg–Ag": 2.63, "Ag–Ag": 2.89, "Sn–Sn": 2.89}, "neighbours": {"Mg": "9 Ag at 2.63 to 3.02 Å and 2 Sn at 3.24 Å", "Ag1": "8 Ag (2 at 2.89 and 6 at 3.12 Å) and 6 Mg at 3.02 Å", "Ag2": "5 Mg (1 at 2.63, 2 at 2.79 and 2 at 2.90 Å), 2 Sn at 3.03 Å and 4 Ag at 3.12 Å", "Sn": "2 Sn at 2.89 Å, 6 Ag at 3.03 Å and 6 Mg at 3.24 Å"}, "shortest_distances_of_other_pairs_Å": {"Mg–Mg": 3.76}, "lowest_mixture_of_other_formulas": [{"formula": "MgAg3", "space_group": "Cmcm", "share_of_atoms": 0.444, "formation_energy_eV_per_atom": -0.13, "structure_is_by_analogy": true}, {"formula": "MgAgSn", "space_group": "F-43m", "share_of_atoms": 0.333, "formation_energy_eV_per_atom": -0.153, "structure_is_by_analogy": true}, {"formula": "MgAg", "space_group": "Pm-3m", "share_of_atoms": 0.222, "formation_energy_eV_per_atom": -0.211, "structure_is_from": "the Materials Project"}], "energy_above_that_mixture_meV_per_atom": 77}, "notes_on_the_results": {"notes": ["No lower state came from starting with parallel spins.", "Its electrons could fill whole bands, but these overlap the next by at least 1.72 eV."]}, "run_times": {"relaxation_and_ground_state": ["The learned potential PET-MAD, first guess at the structure, which DFT may not use (18 atoms): 15 s on 4 vCPUs (AMD EPYC).", "r²SCAN single point, 3 runs (18 atoms): from 23 s (150 k-points, light settings) to 48 s (324 k-points) on 4 vCPUs (Intel Xeon), summing to 1.8 min.", "r²SCAN single point, 2 runs (18 atoms, 150 k-points, spin-polarised, light settings): 13 s each on 16 vCPUs (Intel Xeon).", "r²SCAN relaxation, 2 runs (18 atoms): 12 s (175 k-points, 5 steps) and 29 s (324 k-points, 4 steps) on 16 vCPUs (Intel Xeon).", "r²SCAN single point with band energies (18 atoms, 175 k-points, bands at 78 k-points): 21 s on 16 vCPUs (Intel Xeon).", "r²SCAN single point with density of states (18 atoms, 80 k-points, 640-point k-mesh for the density of states): 20 s on 16 vCPUs (Intel Xeon).", "r²SCAN+SOC single point with density of states (18 atoms, 80 k-points, 640-point k-mesh for the density of states): 52 s on 16 vCPUs (Intel Xeon).", "Together these used 51 vCPU-minutes."]}}